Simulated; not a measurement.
{"series": "Scattering at the faces of Rh (fcc), with a thin quenched layer of TiN", "what_changes": "the face", "about": "These values are gathered from the members' own records, and the series may have further members that aren't given here. A pair of members is compared in the methods that have both. The methods disagree on it if two put it in opposite orders, each by more than any stated margin, and it's otherwise too close to tell if one is within that margin. Signs are counted likewise. A percentage is null where the mean size is within the margin. Agreement between methods doesn't show that they're right.", "quantities": [{"quantity": "drift_lost", "methods_and_checks": ["Plane-wave PAW DFT in the DFT code gave the probabilities with which the face reflects each Bloch state at the Fermi level of a half-infinite crystal into each other one. Boltzmann's equation then gave what that costs a current along the face, with the crystal's own band velocities and one mean free path for all states. Nothing is fitted. Structures were relaxed in r²SCAN (with rVV10 under a sheet), in cells about 1 nm wide, but for steps and ordered layers. A learned potential first relaxed any defects and roughness, and annealed or melted any cover that was laid at random, which may have ordered. All methods share those structures. Faces and their endings were chosen by their geometry, and not by their energies. drift_lost is 0 for a face that keeps every electron's velocity along it, and 1 for a diffuse one, and it passes 1 where electrons are turned back. One minus it is the specularity that gives a thick film the same resistivity under Fuchs' boundary condition on this crystal's own Fermi surface. That isn't the one that the free-electron formula would fit, nor the share that keeps its wavevector. The added resistivity times the thickness is for one such face on a film that is much thicker than the mean free path, and doesn't depend on that path. Both are means over the current's directions in the face, unless one is named. A point defect's cross-section is the rise in drift_lost over the flat bare face's, times the area for each defect. The atoms are frozen. Left out are roughness on scales beyond the cell, any conduction by surface states or by a covering layer itself, collisions while an electron lingers at the face, and a thin film's own quantised bands. This method missed its lab check. The main method differed from 14 measured rises in resistivity of thin single-crystal films, of 6 elemental metals, by a factor of 1.8 on average (all too low), with a guessed roughness or cover and the other face diffuse. In the one magnet it was over fourfold too low. It differed from 12 measured effects of covering or roughening a face by a factor of 2.0 on average, and on differences between one metal's covers did hardly better than predicting none. Nearly all of those measurements are from one laboratory. No compound has a firm check. Earlier calculations of scattering at faces missed too. For adsorbates in eight small cells, a cutoff of 570 eV, a thicker slab and a denser self-consistent mesh each moved drift_lost by at most 1.5%, four times the summed k-points by at most 3% (but one bare face's by 7%), and a deeper and finer relaxation by at most 6%. Cells 1.5 times as wide moved it by at most 3% for four rough faces and by +13% for an oxidised one, and raised four lone adsorbates' cross-sections by 0 to 23%. A smearing of 0.2 eV can itself change a face's reflections. Quantum wave packets, in tight-binding models fitted to DFT, were run on wide unrelaxed films 4 to 10 nm thick, with a lifetime of 15 fs. Their rise over the bulk's resistivity was the following multiple of this model's for the same finite film: 1.07 to 1.4 for rough Cu(111) and Cu(100), 1.4 to 1.6 for rough Rh(111), 1.6 to 2.4 for rough Mo(100), 0.8 to 0.9 for flat Cu(111), 1.2 to 1.3 for flat Rh(111), and 1.6 to 1.9 for flat Mo(100). On flat Cu(100) they gave a rise of 2 to 4%, where this model gives under 0.5%."], "members": [{"member": "Rh(111)", "note": "So thin a layer of TiN can crystallise as it cools, and its scattering then hangs on how its count of atoms fits the cell. Sample 1 of the layer is at least partly crystalline: in its most ordered slice of 16 heavy atoms, the strongest Bragg peak off the normal is 0.88 of the way from that of random places to a lattice's.", "r²SCAN": 0.818, "PBEsol": 0.822, "LAK": 0.834}, {"member": "Rh(100)", "note": "So thin a layer of TiN can crystallise as it cools, and its scattering then hangs on how its count of atoms fits the cell.", "r²SCAN": 0.754, "PBEsol": 0.749, "LAK": 0.76}, {"member": "Rh(110)"}]}, {"quantity": "one face's added resistivity times the film's thickness, in µΩ cm nm", "methods_and_checks": ["Plane-wave PAW DFT in the DFT code gave the probabilities with which the face reflects each Bloch state at the Fermi level of a half-infinite crystal into each other one. Boltzmann's equation then gave what that costs a current along the face, with the crystal's own band velocities and one mean free path for all states. Nothing is fitted. Structures were relaxed in r²SCAN (with rVV10 under a sheet), in cells about 1 nm wide, but for steps and ordered layers. A learned potential first relaxed any defects and roughness, and annealed or melted any cover that was laid at random, which may have ordered. All methods share those structures. Faces and their endings were chosen by their geometry, and not by their energies. drift_lost is 0 for a face that keeps every electron's velocity along it, and 1 for a diffuse one, and it passes 1 where electrons are turned back. One minus it is the specularity that gives a thick film the same resistivity under Fuchs' boundary condition on this crystal's own Fermi surface. That isn't the one that the free-electron formula would fit, nor the share that keeps its wavevector. The added resistivity times the thickness is for one such face on a film that is much thicker than the mean free path, and doesn't depend on that path. Both are means over the current's directions in the face, unless one is named. A point defect's cross-section is the rise in drift_lost over the flat bare face's, times the area for each defect. The atoms are frozen. Left out are roughness on scales beyond the cell, any conduction by surface states or by a covering layer itself, collisions while an electron lingers at the face, and a thin film's own quantised bands. This method missed its lab check. The main method differed from 14 measured rises in resistivity of thin single-crystal films, of 6 elemental metals, by a factor of 1.8 on average (all too low), with a guessed roughness or cover and the other face diffuse. In the one magnet it was over fourfold too low. It differed from 12 measured effects of covering or roughening a face by a factor of 2.0 on average, and on differences between one metal's covers did hardly better than predicting none. Nearly all of those measurements are from one laboratory. No compound has a firm check. Earlier calculations of scattering at faces missed too. For adsorbates in eight small cells, a cutoff of 570 eV, a thicker slab and a denser self-consistent mesh each moved drift_lost by at most 1.5%, four times the summed k-points by at most 3% (but one bare face's by 7%), and a deeper and finer relaxation by at most 6%. Cells 1.5 times as wide moved it by at most 3% for four rough faces and by +13% for an oxidised one, and raised four lone adsorbates' cross-sections by 0 to 23%. A smearing of 0.2 eV can itself change a face's reflections. Quantum wave packets, in tight-binding models fitted to DFT, were run on wide unrelaxed films 4 to 10 nm thick, with a lifetime of 15 fs. Their rise over the bulk's resistivity was the following multiple of this model's for the same finite film: 1.07 to 1.4 for rough Cu(111) and Cu(100), 1.4 to 1.6 for rough Rh(111), 1.6 to 2.4 for rough Mo(100), 0.8 to 0.9 for flat Cu(111), 1.2 to 1.3 for flat Rh(111), and 1.6 to 1.9 for flat Mo(100). On flat Cu(100) they gave a rise of 2 to 4%, where this model gives under 0.5%."], "members": [{"member": "Rh(111)", "note": "So thin a layer of TiN can crystallise as it cools, and its scattering then hangs on how its count of atoms fits the cell. Sample 1 of the layer is at least partly crystalline: in its most ordered slice of 16 heavy atoms, the strongest Bragg peak off the normal is 0.88 of the way from that of random places to a lattice's.", "r²SCAN": 4.24, "PBEsol": 4.29, "LAK": 4.31}, {"member": "Rh(100)", "note": "So thin a layer of TiN can crystallise as it cools, and its scattering then hangs on how its count of atoms fits the cell.", "r²SCAN": 5.02, "PBEsol": 5.02, "LAK": 5.02}, {"member": "Rh(110)"}]}]}